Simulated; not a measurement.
{"formula": "NaPdPSe4", "space_group": "I4/mcm", "property": "orbital make-up of the electronic states", "method": {"name": "r²SCAN+rVV10, with Löwdin's projections of the states", "program": "our DFT code", "known_error": "In our tests on 61 crystals, our DFT code and VASP agreed within 0.05 eV on a centre and 1 point on a share nine times in ten, but another choice of orbitals often changes a share by 10 to 60% of itself, and typically moves a centre by 0.1 eV, or by 0.3 for an early metal's d and 0.7 for a metal's p."}, "notes": ["Our DFT code projects the states on free atoms' orbitals, made orthogonal by Löwdin's method, and our own script averages over energy, so counts and shares are approximate.", "A shell's centre is the mean energy of the middle 80% of its filled states, over all its element's atoms, and its marks are the means around their 10% and 90% points. Its count includes its share of the bonds, so a formally empty shell has one too.", "Energies are from the valence-band top, and states are counted down to −12 eV, or −17 for P 3p and Se 4p. A shell may have gaps between its marks, so its centre is a mean and needn't be a level. Weight in a distant band can pull a mark far out, and the centre too.", "The shares of the highest filled and the lowest empty state are means over any states that are degenerate with them. Those within 0.3 eV can differ, since a flatter band nearby can outweigh that state.", "The rest of the states lies in shells that aren't named, such as most elements' outer s, or in no orbital, as between the atoms. Most metals' empty p shells aren't projected on, so their neighbours' counts and shares take in part of that weight.", "These states are calculated without spin–orbit coupling, which would split Se 4p."], "caution": "The crystal's structure or ground state is in some doubt; see the notes after the results.", "structure": {"cell": {"a": 7.478, "c": 13.017}, "sites": [["Na", "4a", 0, 0, 0.25], ["Pd", "4d", 0, 0.5, 0], ["P", "4b", 0, 0.5, 0.25], ["Se", "16l", 0.158, 0.658, 0.1377]], "relaxed_in": "r²SCAN+rVV10", "starting_structure": "a calculated one, made by putting other elements into a structure from the Materials Project or the Crystallography Open Database and relaxing it with the learned potential PET-OMat"}, "values": {"filled_shells": {"Pd 4d": {"electrons_per_atom": 9.0, "centre_eV": -2.37, "lower_mark_eV": -4.6, "upper_mark_eV": -0.9}, "P 3p": {"electrons_per_atom": 2.9, "centre_eV": null, "lower_mark_eV": null, "upper_mark_eV": -3.5}, "Se 4p": {"electrons_per_atom": 4.5, "centre_eV": -2.91, "lower_mark_eV": -6.0, "upper_mark_eV": -0.8}}, "shares_within_0.3_eV_of_the_valence_band_top_percent": {"Se 4p": 75, "Pd 4d": 24, "the rest": 1}, "shares_within_0.3_eV_of_the_conduction_band_bottom_percent": {"Se 4p": 57, "Pd 4d": 33, "P 3p": 1, "the rest": 10}, "shares_of_the_highest_filled_state_percent": {"Se 4p": 78, "Pd 4d": 22}, "shares_of_the_lowest_empty_state_percent": {"Se 4p": 55, "Pd 4d": 35, "P 3p": 1, "the rest": 9}}, "ground_state": {"method": "r²SCAN+rVV10", "program": "our DFT code", "energy_above_hull_meV_per_atom": 15, "magnetic_order": "none"}, "notes_on_the_results": {"notes": ["Part of P 3p lies far down, among the s bands, which pull its lower mark down to −13.6 eV, and can pull its centre too, which comes out at −7.02 eV, so neither is given as a value.", "The remaining notes are on the crystal's structure and ground state.", "At its size, the gap in r²SCAN+rVV10 is typically 20 to 40% too narrow, by our tests, and can be under half the real one."]}, "run_times": {"this_property": ["Our DFT code, r²SCAN+rVV10 single point with density of states (14 atoms, 4×4×4 k-mesh, 9×9×9 k-mesh for the density of states): 13 s on 16 vCPUs (AMD EPYC)."]}}